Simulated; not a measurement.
{"pair": "K–Sn", "atomic_numbers": [19, 50], "series": ["Short-range repulsion between K and another atom", "Short-range repulsion between Sn and another atom"], "about": "The energy of two neutral atoms as they're pushed together, over that of the separate atoms in the same method. It sets how an ion scatters and slows in plasma etching, sputtering and implantation. Each value is that of the lowest electronic state found with the nuclei at rest. A real collision can be too fast to stay in that state, and can eject electrons, and in a solid the neighbours change the last few eV.", "method": "All-electron calculations in PySCF, spin-unrestricted, with scalar relativity (spin-free X2C), Gaussian nuclei, density fitting and no spin–orbit coupling. The basis is Dyall's uncontracted all-electron triple-zeta one, to which we added even-tempered diffuse functions, and d and f functions in its gaps. It has no counterpoise correction. Of the functionals, r²SCAN is the main one, and only ωB97M-V has a term for dispersion.", "search": "At each distance r²SCAN searched the spins and the numbers of filled σ, π, δ and φ orbitals, in the like double-zeta basis, with real orbitals and the symmetry C2v. It moved one electron at a time, tried the neighbouring distances' configurations and orbitals, and tried opposite spins on the two atoms. The other methods ranked up to twelve of its configurations within 2 eV of its lowest, in that basis. Its own lowest few and each of theirs were then run in the triple-zeta basis, where each method gives its lowest. They all start from r²SCAN's orbitals, so they can miss a state that it puts higher or lacks, as where Hartree–Fock would part the two spins further, or slide into another of the same symmetry. No solution's stability was tested, so one may be a saddle point, and too high. For each free atom, up to eight within 2 eV were run in every method. A d-block atom was also run from every high-spin filling of its s and d orbitals, and of their hybrids. Under about 100 eV, Hartree–Fock then made a like search of its own for the pair, and gives the lower of its two results. MP2 and CCSD(T) weren't run on that search's states.", "correlated_methods": "CCSD(T) is unrestricted MP2 in the triple-zeta basis, plus the difference between CCSD(T) and MP2 in the double-zeta one, without its highest empty orbitals. For the pair it's the lowest over the configurations that are lowest in r²SCAN, ωB97M-V or MP2. A run with an amplitude over 0.6 has broken down, and isn't counted, for the pair or for an atom. CCSD(T) also needs the same Hartree–Fock determinant in both bases. So under 100 eV it isn't given where a jump in the difference between their MP2 correlation energies suggests otherwise, as at about 0.2% of points. MP2 and CCSD(T) correlate the outer 31 of the 69 electrons, and are given only at distances where a gap still lies between those and the rest. In MP2 tests of four heavy pairs that freeze shallow shells, that raised the repulsion by up to 4% at 20 to 110 eV, and by up to 16% at a few eV.", "formulas": "ZBL, Kr–C and Molière aren't calculations of this pair. They're the general screened Coulomb formulas that simulators of sputtering and implantation use, with the last two on Firsov's screening length, as in SDTrimSP's manual (Mutzke et al., report IPP 2019-02).", "numerical_checks": "A sample of 89 pairs was searched again, about twice as widely. Atoms with open d shells are the hardest to search, and there is one such atom in 39 of those pairs, and two in 14. Of the sample's 1845 distances, the second search was over 0.05 eV lower at 5 (at worst by 0.08 eV, for Mg–La at 2.2 Å, or 4% of its energy of 2.11 eV), and the first at 4 (at worst by 0.12 eV, for Br–Zr at 2 Å, or 7.1% of its energy of -1.67 eV). At 24 test geometries of 12 pairs, a much finer grid, exact integrals on the same density, and dropping fewer nearly dependent functions each moved r²SCAN's repulsion by at most 0.004 eV, and at most 0.7%.", "lab_check": "This sort of pair hasn't been checked against measurements, which we have only for pairs of noble gases. Pairs of noble gases missed our check against 26 curves of 14 pairs, which were fitted to the scattering of fast beams between 1954 and 1974, and mostly come from one review (Leonas, Sov. Phys. Usp. 15, 266 (1973)). At the middles of those curves, from 0.4 to 78 eV, r²SCAN's closest approach is off by a mean 5.4% (the mark was 5%, the signed mean is +3.7% and the worst 13%), CCSD(T)'s by 5.4% and the ZBL formula's by 9.7%. In its changes between pairs, of a mean 0.61 Å, r²SCAN is off by 21% (the mark was a third), with the right sign in 219 of the 222 over 0.1 Å.", "free_atoms_in_r²SCAN": {"K": {"spin": 1, "highest_filled_level_eV": -2.59}, "Sn": {"spin": 2, "highest_filled_level_eV": -4.41}}, "energies_eV": [{"distance_Å": 0.25, "r²SCAN": 9861.6, "LDA": 9837.6, "PBE0": 9857.2, "ωB97M-V": 9862.8, "Hartree–Fock": 9877.4, "ZBL": 9892.8, "Kr–C": 9647.2, "Molière": 9668.1}, {"distance_Å": 0.3, "r²SCAN": 6545.4, "LDA": 6524.9, "PBE0": 6542.0, "ωB97M-V": 6546.5, "Hartree–Fock": 6561.4, "MP2": 6553.1, "CCSD(T)": 6554.6, "ZBL": 6411.4, "Kr–C": 6287.5, "Molière": 6529.5}, {"distance_Å": 0.35, "r²SCAN": 4415.6, "LDA": 4398.8, "PBE0": 4413.0, "ωB97M-V": 4416.7, "Hartree–Fock": 4428.5, "MP2": 4420.5, "CCSD(T)": 4422.0, "ZBL": 4337.3, "Kr–C": 4267.7, "Molière": 4614.7}, {"distance_Å": 0.4, "r²SCAN": 3102.2, "LDA": 3087.8, "PBE0": 3100.5, "ωB97M-V": 3103.6, "Hartree–Fock": 3114.8, "MP2": 3106.5, "CCSD(T)": 3108.0, "ZBL": 3034.3, "Kr–C": 2988.0, "Molière": 3367.1}, {"distance_Å": 0.45, "r²SCAN": 2254.0, "LDA": 2241.1, "PBE0": 2252.8, "ωB97M-V": 2255.6, "Hartree–Fock": 2266.4, "MP2": 2258.6, "CCSD(T)": 2259.9, "ZBL": 2180.7, "Kr–C": 2144.9, "Molière": 2513.9}, {"distance_Å": 0.5, "r²SCAN": 1686.1, "LDA": 1674.8, "PBE0": 1685.1, "ωB97M-V": 1687.8, "Hartree–Fock": 1697.1, "MP2": 1690.9, "CCSD(T)": 1691.8, "ZBL": 1602.2, "Kr–C": 1571.8, "Molière": 1909.0}, {"distance_Å": 0.6, "r²SCAN": 991.5, "LDA": 982.7, "PBE0": 990.5, "ωB97M-V": 992.6, "Hartree–Fock": 1000.6, "MP2": 994.5, "CCSD(T)": 995.3, "ZBL": 910.9, "Kr–C": 887.3, "Molière": 1141.0}, {"distance_Å": 0.7, "r²SCAN": 584.2, "LDA": 577.8, "PBE0": 583.5, "ωB97M-V": 585.2, "Hartree–Fock": 590.3, "MP2": 585.8, "CCSD(T)": 586.4, "ZBL": 545.7, "Kr–C": 527.6, "Molière": 704.7}, {"distance_Å": 0.8, "r²SCAN": 359.9, "LDA": 355.1, "PBE0": 359.6, "ωB97M-V": 360.9, "Hartree–Fock": 365.3, "MP2": 361.0, "CCSD(T)": 361.6, "ZBL": 339.8, "Kr–C": 326.2, "Molière": 445.1}, {"distance_Å": 0.9, "r²SCAN": 233.7, "LDA": 229.9, "PBE0": 233.6, "ωB97M-V": 234.5, "Hartree–Fock": 238.8, "MP2": 234.3, "CCSD(T)": 235.0, "ZBL": 218.0, "Kr–C": 207.7, "Molière": 285.8}, {"distance_Å": 1.0, "r²SCAN": 157.5, "LDA": 154.1, "PBE0": 157.4, "ωB97M-V": 158.1, "Hartree–Fock": 162.3, "MP2": 157.9, "CCSD(T)": 158.5, "ZBL": 143.4, "Kr–C": 135.2, "Molière": 185.8}, {"distance_Å": 1.1, "r²SCAN": 108.3, "LDA": 105.4, "PBE0": 108.3, "ωB97M-V": 108.9, "Hartree–Fock": 112.9, "MP2": 108.7, "CCSD(T)": 109.4, "ZBL": 96.31, "Kr–C": 89.55, "Molière": 122.1}, {"distance_Å": 1.2, "r²SCAN": 75.04, "LDA": 72.53, "PBE0": 75.08, "ωB97M-V": 75.59, "Hartree–Fock": 79.34, "MP2": 75.42, "CCSD(T)": 76.04, "ZBL": 65.89, "Kr–C": 60.09, "Molière": 80.84}, {"distance_Å": 1.3, "r²SCAN": 51.98, "LDA": 49.82, "PBE0": 52.08, "ωB97M-V": 52.47, "Hartree–Fock": 55.89, "MP2": 52.38, "CCSD(T)": 52.92, "ZBL": 45.84, "Kr–C": 40.75, "Molière": 53.92}, {"distance_Å": 1.4, "r²SCAN": 35.99, "LDA": 34.15, "PBE0": 36.13, "ωB97M-V": 36.41, "Hartree–Fock": 39.47, "MP2": 36.42, "CCSD(T)": 36.85, "ZBL": 32.39, "Kr–C": 27.86, "Molière": 36.18}, {"distance_Å": 1.5, "r²SCAN": 24.97, "LDA": 23.4, "PBE0": 25.13, "ωB97M-V": 25.32, "Hartree–Fock": 28.04, "MP2": 25.42, "CCSD(T)": 25.75, "ZBL": 23.2, "Kr–C": 19.18, "Molière": 24.4}, {"distance_Å": 1.6, "r²SCAN": 17.4, "LDA": 16.05, "PBE0": 17.57, "ωB97M-V": 17.69, "Hartree–Fock": 20.13, "MP2": 17.85, "CCSD(T)": 18.1, "ZBL": 16.84, "Kr–C": 13.27, "Molière": 16.53}, {"distance_Å": 1.8, "r²SCAN": 8.559, "LDA": 7.554, "PBE0": 8.747, "ωB97M-V": 8.771, "Hartree–Fock": 10.79, "MP2": 9.004, "CCSD(T)": 9.138, "ZBL": 9.185, "Kr–C": 6.443, "Molière": 7.672}, {"distance_Å": 2.0, "r²SCAN": 4.229, "LDA": 3.451, "PBE0": 4.407, "ωB97M-V": 4.367, "Hartree–Fock": 6.052, "MP2": 4.627, "CCSD(T)": 4.678, "ZBL": 5.21, "Kr–C": 3.172, "Molière": 3.605}, {"distance_Å": 2.2, "r²SCAN": 1.849, "LDA": 1.339, "PBE0": 2.004, "ωB97M-V": 2.097, "Hartree–Fock": 3.147, "MP2": 2.006, "CCSD(T)": 2.172, "ZBL": 3.05, "Kr–C": 1.578, "Molière": 1.711}, {"distance_Å": 2.4, "r²SCAN": 0.229, "LDA": -0.122, "PBE0": 0.377, "ωB97M-V": 0.478, "Hartree–Fock": 1.289, "MP2": 0.363, "CCSD(T)": 0.499, "ZBL": 1.83, "Kr–C": 0.792, "Molière": 0.819}, {"distance_Å": 2.6, "r²SCAN": -0.719, "LDA": -0.942, "PBE0": -0.566, "ωB97M-V": -0.491, "Hartree–Fock": 0.154, "MP2": -0.591, "CCSD(T)": -0.483, "ZBL": 1.12, "Kr–C": 0.4, "Molière": 0.395}, {"distance_Å": 2.8, "r²SCAN": -1.236, "LDA": -1.364, "PBE0": -1.076, "ωB97M-V": -1.013, "Hartree–Fock": -0.498, "MP2": -1.103, "CCSD(T)": -1.02, "ZBL": 0.695, "Kr–C": 0.204, "Molière": 0.191}], "closest_approach": {"about": "The turning point of a head-on collision with that energy in the centre-of-mass frame, by interpolating each method's energies.", "values": [{"energy_eV": 1, "distance_Å": {"r²SCAN": 2.293, "LDA": 2.239, "PBE0": 2.311, "ωB97M-V": 2.325, "Hartree–Fock": 2.442, "MP2": 2.31, "CCSD(T)": 2.329, "ZBL": 2.647, "Kr–C": 2.332, "Molière": 2.346}, "formulas'_errors_in_%_of_r²SCAN's_distance": {"ZBL": 15.4, "Kr–C": 1.7, "Molière": 2.3}, "of_the_methods_but_Hartree–Fock": {"spread_in_%_of_r²SCAN's_distance": 3.9, "against_ZBL": "all stop the atoms closer together"}}, {"energy_eV": 3, "distance_Å": {"r²SCAN": 2.092, "LDA": 2.034, "PBE0": 2.106, "ωB97M-V": 2.11, "Hartree–Fock": 2.213, "MP2": 2.112, "CCSD(T)": 2.124, "ZBL": 2.206, "Kr–C": 2.016, "Molière": 2.049}, "formulas'_errors_in_%_of_r²SCAN's_distance": {"ZBL": 5.5, "Kr–C": -3.6, "Molière": -2.0}, "of_the_methods_but_Hartree–Fock": {"spread_in_%_of_r²SCAN's_distance": 4.3, "against_ZBL": "all stop the atoms closer together"}}, {"energy_eV": 10, "distance_Å": {"r²SCAN": 1.756, "LDA": 1.726, "PBE0": 1.761, "ωB97M-V": 1.762, "Hartree–Fock": 1.826, "MP2": 1.769, "CCSD(T)": 1.773, "ZBL": 1.771, "Kr–C": 1.678, "Molière": 1.731}, "formulas'_errors_in_%_of_r²SCAN's_distance": {"ZBL": 0.9, "Kr–C": -4.4, "Molière": -1.4}, "of_the_methods_but_Hartree–Fock": {"spread_in_%_of_r²SCAN's_distance": 2.7, "against_ZBL": "they disagree on the sign"}}, {"energy_eV": 30, "distance_Å": {"r²SCAN": 1.45, "LDA": 1.434, "PBE0": 1.451, "ωB97M-V": 1.453, "Hartree–Fock": 1.48, "MP2": 1.454, "CCSD(T)": 1.457, "ZBL": 1.423, "Kr–C": 1.38, "Molière": 1.447}, "formulas'_errors_in_%_of_r²SCAN's_distance": {"ZBL": -1.9, "Kr–C": -4.8, "Molière": -0.2}, "of_the_methods_but_Hartree–Fock": {"spread_in_%_of_r²SCAN's_distance": 1.6, "against_ZBL": "all stop the atoms farther apart"}}, {"energy_eV": 100, "distance_Å": {"r²SCAN": 1.122, "LDA": 1.114, "PBE0": 1.122, "ωB97M-V": 1.123, "Hartree–Fock": 1.134, "MP2": 1.123, "CCSD(T)": 1.124, "ZBL": 1.09, "Kr–C": 1.073, "Molière": 1.148}, "formulas'_errors_in_%_of_r²SCAN's_distance": {"ZBL": -2.8, "Kr–C": -4.4, "Molière": 2.4}, "of_the_methods_but_Hartree–Fock": {"spread_in_%_of_r²SCAN's_distance": 0.9, "against_ZBL": "all stop the atoms farther apart"}}, {"energy_eV": 300, "distance_Å": {"r²SCAN": 0.841, "LDA": 0.838, "PBE0": 0.841, "ωB97M-V": 0.842, "Hartree–Fock": 0.845, "MP2": 0.842, "CCSD(T)": 0.842, "ZBL": 0.827, "Kr–C": 0.818, "Molière": 0.889}, "formulas'_errors_in_%_of_r²SCAN's_distance": {"ZBL": -1.6, "Kr–C": -2.7, "Molière": 5.7}, "of_the_methods_but_Hartree–Fock": {"spread_in_%_of_r²SCAN's_distance": 0.5, "against_ZBL": "all stop the atoms farther apart"}}, {"energy_eV": 1000, "distance_Å": {"r²SCAN": 0.598, "LDA": 0.597, "PBE0": 0.598, "ωB97M-V": 0.599, "Hartree–Fock": 0.6, "MP2": 0.599, "CCSD(T)": 0.599, "ZBL": 0.583, "Kr–C": 0.578, "Molière": 0.627}, "formulas'_errors_in_%_of_r²SCAN's_distance": {"ZBL": -2.6, "Kr–C": -3.4, "Molière": 4.8}, "of_the_methods_but_Hartree–Fock": {"spread_in_%_of_r²SCAN's_distance": 0.4, "against_ZBL": "all stop the atoms farther apart"}}, {"energy_eV": 3000, "distance_Å": {"r²SCAN": 0.405, "LDA": 0.4043, "PBE0": 0.4049, "ωB97M-V": 0.4051, "Hartree–Fock": 0.4057, "MP2": 0.4052, "CCSD(T)": 0.4053, "ZBL": 0.4017, "Kr–C": 0.3994, "Molière": 0.4194}, "formulas'_errors_in_%_of_r²SCAN's_distance": {"ZBL": -0.8, "Kr–C": -1.4, "Molière": 3.5}, "of_the_methods_but_Hartree–Fock": {"spread_in_%_of_r²SCAN's_distance": 0.2, "against_ZBL": "all stop the atoms farther apart"}}]}, "momentum_transfer_cross_section": {"about": "The classical scattering integral of 1 − cos θ over the impact area, at that energy in the centre-of-mass frame, by our own quadrature. A calculated curve counts only where it's positive, so the pair's attraction is left out. The nuclear stopping is the energy that the moving atom loses to one at rest, integrated over the impact area, and so is that area times half its loss in a head-on collision. It's for the elements' mean masses, and leaves out electronic stopping.", "values": [{"energy_eV": 100, "area_Å²": {"r²SCAN": 4.68, "LDA": 4.61, "PBE0": 4.68, "ωB97M-V": 4.69, "Hartree–Fock": 4.8, "MP2": 4.69, "CCSD(T)": 4.71, "ZBL": 4.39, "Kr–C": 4.23, "Molière": 4.78}, "formulas'_errors_in_%_of_r²SCAN's_area": {"ZBL": -6.1, "Kr–C": -9.5, "Molière": 2.1}, "nuclear_stopping": {"K on Sn": {"energy_in_the_laboratory_eV": 133, "eV_Å²": {"r²SCAN": 232.0, "ZBL": 218.0}}, "Sn on K": {"energy_in_the_laboratory_eV": 404, "eV_Å²": {"r²SCAN": 704.0, "ZBL": 661.0}}}}, {"energy_eV": 300, "area_Å²": {"r²SCAN": 2.73, "LDA": 2.7, "PBE0": 2.73, "ωB97M-V": 2.73, "Hartree–Fock": 2.76, "MP2": 2.73, "CCSD(T)": 2.74, "ZBL": 2.6, "Kr–C": 2.54, "Molière": 2.97}, "formulas'_errors_in_%_of_r²SCAN's_area": {"ZBL": -4.6, "Kr–C": -6.8, "Molière": 8.9}, "nuclear_stopping": {"K on Sn": {"energy_in_the_laboratory_eV": 399, "eV_Å²": {"r²SCAN": 406.0, "ZBL": 387.0}}, "Sn on K": {"energy_in_the_laboratory_eV": 1211, "eV_Å²": {"r²SCAN": 1230.0, "ZBL": 1170.0}}}}, {"energy_eV": 1000, "area_Å²": {"r²SCAN": 1.4, "LDA": 1.4, "PBE0": 1.4, "ωB97M-V": 1.41, "Hartree–Fock": 1.41, "MP2": 1.41, "CCSD(T)": 1.41, "ZBL": 1.35, "Kr–C": 1.32, "Molière": 1.57}, "formulas'_errors_in_%_of_r²SCAN's_area": {"ZBL": -4.2, "Kr–C": -5.8, "Molière": 11.7}, "nuclear_stopping": {"K on Sn": {"energy_in_the_laboratory_eV": 1329, "eV_Å²": {"r²SCAN": 696.0, "ZBL": 667.0}}, "Sn on K": {"energy_in_the_laboratory_eV": 4036, "eV_Å²": {"r²SCAN": 2110.0, "ZBL": 2020.0}}}}, {"energy_eV": 3000, "area_Å²": {"r²SCAN": 0.692, "LDA": 0.689, "PBE0": 0.692, "ωB97M-V": 0.692, "Hartree–Fock": 0.695, "MP2": 0.693, "CCSD(T)": 0.693, "ZBL": 0.67, "Kr–C": 0.662, "Molière": 0.757}, "formulas'_errors_in_%_of_r²SCAN's_area": {"ZBL": -3.2, "Kr–C": -4.4, "Molière": 9.5}, "nuclear_stopping": {"K on Sn": {"energy_in_the_laboratory_eV": 3988, "eV_Å²": {"r²SCAN": 1030.0, "ZBL": 996.0}}, "Sn on K": {"energy_in_the_laboratory_eV": 12109, "eV_Å²": {"r²SCAN": 3120.0, "ZBL": 3020.0}}}}]}, "electronic_states": {"about": "In r²SCAN. The screening is the energy as a share of the bare nuclei's repulsion. The spin is the excess of electrons with one spin over those with the other, or 2S. Where S² is well over S(S + 1), the determinant mixes several spin states, and its spin needn't be the true ground state's. Other methods' spins are given where their lowest configuration's differs. A dipole is positive if the second atom's end is. The next configuration's energy is over the lowest's, and is given only where one that was run lies within 1 eV. It has to differ in its numbers of σ, π, δ or φ electrons, or of doubly filled orbitals.", "values": [{"distance_Å": 0.25, "screening": 0.18, "electrons": "28 σ, 28 π, 12 δ, 1 φ", "spin": 1, "S²": 0.75, "highest_filled_level_eV": -1.88, "dipole_D": 2.31, "starts_tried": 13}, {"distance_Å": 0.3, "screening": 0.144, "electrons": "29 σ, 28 π, 12 δ", "spin": 1, "S²": 0.75, "highest_filled_level_eV": -2.79, "dipole_D": 2.87, "starts_tried": 6}, {"distance_Å": 0.35, "screening": 0.113, "electrons": "29 σ, 28 π, 12 δ", "spin": 1, "S²": 0.75, "highest_filled_level_eV": -2.73, "dipole_D": 3.14, "starts_tried": 7}, {"distance_Å": 0.4, "screening": 0.0907, "electrons": "29 σ, 28 π, 12 δ", "spin": 1, "S²": 0.75, "highest_filled_level_eV": -2.5, "dipole_D": 3.68, "next_configuration_eV": 0.25, "starts_tried": 14}, {"distance_Å": 0.45, "screening": 0.0741, "electrons": "28 σ, 29 π, 12 δ", "spin": 1, "S²": 0.76, "highest_filled_level_eV": -2.29, "dipole_D": -3.35, "spin_in_other_methods": {"Hartree–Fock": 3}, "next_configuration_eV": 0.45, "starts_tried": 17}, {"distance_Å": 0.5, "screening": 0.0616, "electrons": "28 σ, 30 π, 11 δ", "spin": 3, "S²": 3.76, "highest_filled_level_eV": -3.22, "dipole_D": -3.62, "spin_in_other_methods": {"LDA": 1}, "next_configuration_eV": 0.28, "starts_tried": 30}, {"distance_Å": 0.6, "screening": 0.0435, "electrons": "30 σ, 29 π, 10 δ", "spin": 3, "S²": 3.76, "highest_filled_level_eV": -3.0, "dipole_D": -2.62, "starts_tried": 26}, {"distance_Å": 0.7, "screening": 0.0299, "electrons": "30 σ, 30 π, 9 δ", "spin": 3, "S²": 3.76, "highest_filled_level_eV": -3.66, "dipole_D": -2.16, "next_configuration_eV": 0.99, "starts_tried": 20}, {"distance_Å": 0.8, "screening": 0.021, "electrons": "30 σ, 30 π, 9 δ", "spin": 3, "S²": 3.76, "highest_filled_level_eV": -3.1, "dipole_D": -1.71, "starts_tried": 18}, {"distance_Å": 0.9, "screening": 0.0154, "electrons": "30 σ, 30 π, 9 δ", "spin": 3, "S²": 3.76, "highest_filled_level_eV": -2.5, "dipole_D": -2.04, "spin_in_other_methods": {"LDA": 1, "PBE0": 1, "ωB97M-V": 1, "Hartree–Fock": 1, "MP2": 1, "CCSD(T)": 1}, "next_configuration_eV": 0.15, "starts_tried": 17}, {"distance_Å": 1.0, "screening": 0.0115, "electrons": "30 σ, 31 π, 8 δ", "spin": 1, "S²": 0.76, "highest_filled_level_eV": -3.36, "dipole_D": -4.95, "next_configuration_eV": 0.46, "starts_tried": 14}, {"distance_Å": 1.1, "screening": 0.00871, "electrons": "30 σ, 31 π, 8 δ", "spin": 1, "S²": 0.76, "highest_filled_level_eV": -3.28, "dipole_D": -5.81, "next_configuration_eV": 0.91, "starts_tried": 14}, {"distance_Å": 1.2, "screening": 0.00658, "electrons": "30 σ, 31 π, 8 δ", "spin": 1, "S²": 0.76, "highest_filled_level_eV": -3.19, "dipole_D": -6.4, "starts_tried": 14}, {"distance_Å": 1.3, "screening": 0.00494, "electrons": "30 σ, 31 π, 8 δ", "spin": 1, "S²": 0.76, "highest_filled_level_eV": -3.1, "dipole_D": -6.72, "starts_tried": 14}, {"distance_Å": 1.4, "screening": 0.00368, "electrons": "30 σ, 31 π, 8 δ", "spin": 1, "S²": 0.76, "highest_filled_level_eV": -3.03, "dipole_D": -6.85, "next_configuration_eV": 0.98, "starts_tried": 14}, {"distance_Å": 1.5, "screening": 0.00274, "electrons": "30 σ, 31 π, 8 δ", "spin": 1, "S²": 0.76, "highest_filled_level_eV": -2.98, "dipole_D": -6.88, "next_configuration_eV": 0.92, "starts_tried": 14}, {"distance_Å": 1.6, "screening": 0.00203, "electrons": "30 σ, 31 π, 8 δ", "spin": 1, "S²": 0.76, "highest_filled_level_eV": -2.94, "dipole_D": -6.86, "next_configuration_eV": 0.86, "starts_tried": 14}, {"distance_Å": 1.8, "screening": 0.00113, "electrons": "30 σ, 31 π, 8 δ", "spin": 1, "S²": 0.76, "highest_filled_level_eV": -2.87, "dipole_D": -6.8, "next_configuration_eV": 0.69, "starts_tried": 14}, {"distance_Å": 2.0, "screening": 0.000618, "electrons": "30 σ, 31 π, 8 δ", "spin": 1, "S²": 0.76, "highest_filled_level_eV": -2.79, "dipole_D": -6.8, "spin_in_other_methods": {"Hartree–Fock": 3}, "next_configuration_eV": 0.33, "starts_tried": 16}, {"distance_Å": 2.2, "screening": 0.000297, "electrons": "31 σ, 30 π, 8 δ", "spin": 3, "S²": 3.75, "highest_filled_level_eV": -3.08, "dipole_D": -5.1, "spin_in_other_methods": {"ωB97M-V": 1}, "next_configuration_eV": 0.18, "starts_tried": 16}, {"distance_Å": 2.4, "screening": 4.02e-05, "electrons": "31 σ, 30 π, 8 δ", "spin": 3, "S²": 3.75, "highest_filled_level_eV": -3.23, "dipole_D": -6.59, "next_configuration_eV": 0.66, "starts_tried": 14}, {"distance_Å": 2.6, "screening": -0.000137, "electrons": "31 σ, 30 π, 8 δ", "spin": 3, "S²": 3.75, "highest_filled_level_eV": -3.39, "dipole_D": -7.55, "starts_tried": 14}, {"distance_Å": 2.8, "screening": -0.000253, "electrons": "31 σ, 30 π, 8 δ", "spin": 3, "S²": 3.75, "highest_filled_level_eV": -3.46, "dipole_D": -8.29, "starts_tried": 14}]}, "convergence_with_the_basis": [{"distance_Å": 0.4, "r²SCAN_eV": {"double_zeta": 3133.5, "triple_zeta": 3102.2, "quadruple_zeta": 3096.7}, "triple_over_quadruple_in_%": 0.2}, {"distance_Å": 0.8, "r²SCAN_eV": {"double_zeta": 367.5, "triple_zeta": 359.9, "quadruple_zeta": 359.1}, "triple_over_quadruple_in_%": 0.2}, {"distance_Å": 1.5, "r²SCAN_eV": {"double_zeta": 25.44, "triple_zeta": 24.97, "quadruple_zeta": 24.85}, "triple_over_quadruple_in_%": 0.5}, {"distance_Å": 2.0, "r²SCAN_eV": {"double_zeta": 4.366, "triple_zeta": 4.229, "quadruple_zeta": 4.188}, "triple_over_quadruple_in_%": 1.0}], "against_VASP": {"about": "How close VASP's PAW files can come. These are other runs than those above: r²SCAN without spin and with Fermi smearing of 0.3 eV, for the pair and its atoms, so that both codes treat spin and occupations alike. The values are free energies. VASP had its PBE-made files, a cubic box of 11 Å and the stated cutoff. Its error is against PySCF with all electrons, and includes those of its frozen cores, its overlapping spheres, its cutoff and its box, and that of PySCF's basis. The box's reached 3.5% in tests with Cs, at 3 eV. VASP's error is given as a percentage only where the all-electron repulsion is over 3 eV. A null is a run that didn't converge or finish, as VASP's may not where its spheres overlap far.", "values": [{"distance_Å": 0.9, "all_electrons_eV": 233.6, "VASP_eV": {"K_pv and Sn at 400 eV": 63.92, "K_sv and Sn_d at 400 eV": 197.2, "K_sv_GW and Sn_sv_GW at 900 eV": 284.8}, "error_in_%": {"K_pv and Sn at 400 eV": -72.6, "K_sv and Sn_d at 400 eV": -15.6, "K_sv_GW and Sn_sv_GW at 900 eV": 21.9}}, {"distance_Å": 1.0, "all_electrons_eV": 157.4, "VASP_eV": {"K_pv and Sn at 400 eV": 42.06, "K_sv and Sn_d at 400 eV": 127.9, "K_sv_GW and Sn_sv_GW at 900 eV": 186.1}, "error_in_%": {"K_pv and Sn at 400 eV": -73.3, "K_sv and Sn_d at 400 eV": -18.8, "K_sv_GW and Sn_sv_GW at 900 eV": 18.3}}, {"distance_Å": 1.1, "all_electrons_eV": 108.2, "VASP_eV": {"K_pv and Sn at 400 eV": 27.95, "K_sv and Sn_d at 400 eV": 87.42, "K_sv_GW and Sn_sv_GW at 900 eV": 121.3}, "error_in_%": {"K_pv and Sn at 400 eV": -74.2, "K_sv and Sn_d at 400 eV": -19.2, "K_sv_GW and Sn_sv_GW at 900 eV": 12.0}}, {"distance_Å": 1.2, "all_electrons_eV": 74.95, "VASP_eV": {"K_pv and Sn at 400 eV": 19.15, "K_sv and Sn_d at 400 eV": 62.42, "K_sv_GW and Sn_sv_GW at 900 eV": 79.23}, "error_in_%": {"K_pv and Sn at 400 eV": -74.4, "K_sv and Sn_d at 400 eV": -16.7, "K_sv_GW and Sn_sv_GW at 900 eV": 5.7}}, {"distance_Å": 1.3, "all_electrons_eV": 51.87, "VASP_eV": {"K_pv and Sn at 400 eV": 13.89, "K_sv and Sn_d at 400 eV": 45.28, "K_sv_GW and Sn_sv_GW at 900 eV": 52.64}, "error_in_%": {"K_pv and Sn at 400 eV": -73.2, "K_sv and Sn_d at 400 eV": -12.7, "K_sv_GW and Sn_sv_GW at 900 eV": 1.5}}, {"distance_Å": 1.4, "all_electrons_eV": 35.87, "VASP_eV": {"K_pv and Sn at 400 eV": 10.85, "K_sv and Sn_d at 400 eV": 32.81, "K_sv_GW and Sn_sv_GW at 900 eV": 35.74}, "error_in_%": {"K_pv and Sn at 400 eV": -69.8, "K_sv and Sn_d at 400 eV": -8.5, "K_sv_GW and Sn_sv_GW at 900 eV": -0.4}}, {"distance_Å": 1.5, "all_electrons_eV": 24.85, "VASP_eV": {"K_pv and Sn at 400 eV": 9.036, "K_sv and Sn_d at 400 eV": 23.69, "K_sv_GW and Sn_sv_GW at 900 eV": 24.64}, "error_in_%": {"K_pv and Sn at 400 eV": -63.6, "K_sv and Sn_d at 400 eV": -4.7, "K_sv_GW and Sn_sv_GW at 900 eV": -0.8}}, {"distance_Å": 1.6, "all_electrons_eV": 17.27, "VASP_eV": {"K_pv and Sn at 400 eV": 7.794, "K_sv and Sn_d at 400 eV": 17.03, "K_sv_GW and Sn_sv_GW at 900 eV": 17.14}, "error_in_%": {"K_pv and Sn at 400 eV": -54.9, "K_sv and Sn_d at 400 eV": -1.4, "K_sv_GW and Sn_sv_GW at 900 eV": -0.8}}, {"distance_Å": 1.8, "all_electrons_eV": 8.438, "VASP_eV": {"K_pv and Sn at 400 eV": 5.687, "K_sv and Sn_d at 400 eV": 8.678, "K_sv_GW and Sn_sv_GW at 900 eV": 8.415}, "error_in_%": {"K_pv and Sn at 400 eV": -32.6, "K_sv and Sn_d at 400 eV": 2.8, "K_sv_GW and Sn_sv_GW at 900 eV": -0.3}}, {"distance_Å": 2.0, "all_electrons_eV": 4.105, "VASP_eV": {"K_pv and Sn at 400 eV": 3.642, "K_sv and Sn_d at 400 eV": 4.3, "K_sv_GW and Sn_sv_GW at 900 eV": 4.126}, "error_in_%": {"K_pv and Sn at 400 eV": -11.3, "K_sv and Sn_d at 400 eV": 4.7, "K_sv_GW and Sn_sv_GW at 900 eV": 0.5}}, {"distance_Å": 2.2, "all_electrons_eV": 1.86, "VASP_eV": {"K_pv and Sn at 400 eV": 1.941, "K_sv and Sn_d at 400 eV": 1.985, "K_sv_GW and Sn_sv_GW at 900 eV": 1.903}}]}, "run_times": ["a free atom's levels in PySCF, in r²SCAN and then Hartree–Fock, to choose its frozen core, 2 runs (1 atoms): 3 to 9 s each on 16 vCPUs (AMD EPYC).", "all-electron runs of a free atom in PySCF: a search of its configurations in r²SCAN, and then LDA, PBE0, ωB97M-V, Hartree–Fock, MP2 and CCSD(T), 2 runs (1 atoms): 12 to 44 s each on 16 vCPUs (AMD EPYC).", "all-electron runs of the pair at each distance in PySCF: a search of its configurations in r²SCAN, and then LDA, PBE0, ωB97M-V, Hartree–Fock, MP2 and CCSD(T) (2 atoms): 2,934 s on 32 vCPUs (Intel Xeon).", "a search of the pair's configurations, in all-electron Hartree–Fock in PySCF (2 atoms): 786 s on 16 vCPUs (AMD EPYC).", "all-electron r²SCAN single points without spin in PySCF, of the pair and its atoms (2 atoms): 111 s on 16 vCPUs (AMD EPYC)."]}